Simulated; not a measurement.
{"film": "amorphous InGaZnO₄ (cooled at 3 K/ps)", "defect": "one added H", "series": "Added H atoms in amorphous InGaZnO₄ (cooled at 3 K/ps), from site to site", "method": "Plane-wave PAW DFT in our DFT code, at the one k-point (¼, ¼, ¼) and at the film's own fixed lattice. r²SCAN found the structures, with the middle of a smooth cutoff at 330 eV in the searches and then at 540 eV. HSE06, DD-PBE0 and HISS are single points at those structures, at 510 eV. DD-PBE0 has 1/ε∞ = 0.275 of exact exchange, by the film's calculated ε∞, and HISS is a double range-separated hybrid. An even number of electrons was relaxed without spin, and then tested for a lower magnetic state in r²SCAN, but in the hybrids only at saddles with a narrow gap. \"HSE06, relaxed\" is no single point, but has each structure converged again in HSE06. At each charge DFT relaxed starting structures about the site, and for a full shell that stayed there a learned potential proposed more. The lowest form at the site was taken, which needn't be the lowest in the cell. Where hops were searched, it then settled, step by step, into any lower minimum that it reaches with its electrons kept, either over less than 0.2 eV or, if that minimum is no hop away, by a way no higher than its lowest hop. Values are for the settled form unless they say otherwise. H was searched throughout one sphere, of radius 3.5 Å about an O, so its forms lie at different places. At +1 it's a hydroxyl. At −1 it was searched as H⁻ on metal, and separately as a hydroxyl beside two electrons that metals trap within 4.2 Å of the H, and a level takes the lower of those in each method unless it says otherwise. That second search mostly began by drawing two metals together as the O between them made way. It had no learned potential, hops or settling, so how fast its form arises is unknown, and charge 0 wasn't started from it. A formation energy has the Fermi level at the conduction edge, counts O from ½O₂ and H from ½H₂ at rest, and has Kumagai and Oba's correction for a charge's images. A level (q/q′) is the Fermi level at which those charges tie. Levels are counted from the same method's conduction edge in the perfect cell, with its atoms at rest, so a negative one is in the gap and a positive one in the band. That edge is at Γ, from a 2×2×2 mesh. Electrons that spread over more than a quarter of the atoms are the band's, and give no value. Atoms' shares and charges, lengths and harmonic wavenumbers are r²SCAN's. A free energy adds the ideal gas and three modes for each atom that comes or goes, and no other change in the film's vibrations or edges. To see whether the glass itself had relaxed, each full shell's form was undone, with any missing O put back in the best of up to 25 holes. A form one hop away wasn't, and may include such a gain. It's the end of one of the lowest few hops, and others may end lower. In, Ga and Zn count as bonded to O within 2.65, 2.35 and 2.5 Å, and to H within 2.45, 2.2 and 2.25. A bond to O is broken or made if it passes that by 0.15 Å on both sides. Coordinates are in Å from the O, the vacant site, the H or the middle of two H.", "film's_making": "The film is modelled by 8 cubic, periodic and stoichiometric cells of 168 atoms, with no surface and no hydrogen of their own. A learned potential cooled each from a melt, at 3 K/ps from 1,900 to 700 K, at no pressure. r²SCAN relaxed the cells to zero pressure, though a cube keeps a shear stress of about 1 GPa, and aged them: it put a vacancy (neutral, and +2) or a proton at each O, or a hydride beside each metal atom, relaxed, undid that and relaxed again, and kept any form that was over 0.04 eV lower with no O–O or metal–metal bond. A wider search can still find lower ones. A sputtered or ALD film isn't made so, and its structure may differ.", "known_errors": "At 34 sites r²SCAN's search was repeated with twice the effort and another seed. Of their 60 forms, 49 kept their energy within 0.05 eV. Seven came out lower, by up to 0.4 eV (about 30% of r²SCAN's gap), and four higher, by up to 0.75. Forms in five compositions were relaxed again in cells eight times as large, in r²SCAN at the lower cutoff and with no new search. Some bare vacancies then gave their electrons to the band, and fell by 0.4 to 1.5 eV (30% of r²SCAN's gap or more), so the small cell can hold forms that a film wouldn't. They were all three neutral ones whose filled level lay within 0.3 eV of the conduction edge, three of 13 from there to 0.7, and seven of nine at +1 within 0.6, but none of 13 deeper forms. With electrons kept at the defect, 39 levels moved by 0.05 eV (root mean square; 4% of that gap), and 81 formation energies by 0.06, but 20 others, in which more than five atoms move over 0.5 Å, by 0.18 (15%). At the same structures, 16 r²SCAN levels differed in VASP by 0.04 eV, and 40 formation energies by 0.07 (root mean squares; 3 and 5% of the gap). From each method's conduction edge, 29 levels lay on average 0.57 eV higher in r²SCAN than in the RPA with G₀W₀'s edge, and 0.40 higher in HSE06 (19 and 14% of G₀W₀'s gap). DD-PBE0's and HISS's differed from the RPA's by 2 and 5% of it (root mean squares), though their gaps are 17% wider. Those tests were made before the hydroxyl was searched at −1. With about twice the starts its energy stayed within 0.05 eV at 17 of 24 sites, fell at six, by up to 0.3 eV (about 25% of r²SCAN's gap), and rose at one, by 0.4. A site then also starts from the whole cell's other minima, which lowered about one in eight, by a median of 0.3 eV and up to 1.2. Others may be missed by as much. In cells eight times as large, 20 forms with two electrons trapped beside one H were relaxed again too. Five of the nine whose filled level lay over r²SCAN's conduction edge or within 0.3 eV of it gave them to the band, but none of 11 deeper ones. With their electrons kept, their levels moved by 0.05 eV (root mean square; 3% of r²SCAN's gap). With the hydroxyl, 13 r²SCAN levels differed in VASP by 0.02 eV (2% of the gap), and 11 lay on average 0.57 eV over the RPA's, HSE06's 0.36 over, DD-PBE0's 0.04 under and HISS's 0.06 over (19, 12, 1 and 2% of G₀W₀'s gap). The correction for images puts its whole charge at the H, which by a model of two point charges lowers its level by about 0.02 eV.", "lab_check": "We found no measured thermodynamic level or formation energy of this defect in an amorphous film, so those and their trends with composition are unchecked. r²SCAN and HSE06 make H a shallow donor in crystalline ZnO, In₂O₃ and β-Ga₂O₃, as H or muonium is observed to be, while DD-PBE0 and HISS put its (+1/−1) level 0.3 eV under β-Ga₂O₃'s conduction edge. In dense amorphous InGaZnO₄ each method makes the lowest H⁺ stabler than the lowest H⁻ up to the conduction edge, in all eight cells, and in HSE06 no neutral atom was stable at any of 58 sites, as measured carriers and muons imply. A hydroxyl beside two trapped electrons, which was searched after that check, is stabler than the cell's lowest H⁺ at the edge in one of them in DD-PBE0 and HISS, and in none in r²SCAN or HSE06. With no bar set, H⁻'s filled level there (at the 50 or so sites where it stood out from the valence band) was on average 27% shallower in HSE06 than a measured state that grows with H but may be OH's, and 3 to 6% deeper in HISS and DD-PBE0. Five of hydrogen's harmonic wavenumbers in crystalline ZnO and In₂O₃ were 5.3% from measured ones in r²SCAN (root mean square, with the stretches' anharmonicity taken out), which just misses our bar of 5%. HSE06's gap of amorphous InGaZnO₄ is 21% under measured ones, and DD-PBE0's and HISS's are 8 to 9% over.", "cell": {"atoms": "In24 Ga24 Zn24 O96", "side_Å": 12.9, "film's_density_g/cm³": 5.88}, "site": "cell 7, site 81, an O that was chosen at random, apart from its cell's others", "cell's_gap_eV": {"r²SCAN": 1.55, "HSE06": 2.64, "DD-PBE0": 3.58, "HISS": 3.56, "HSE06, relaxed": 2.7}, "calculated_static_permittivity_in_the_correction": 12.8, "charges": [{"charge": "+1", "starting_structures": "57, of which 13 went to another place or bonding", "hydrogen_is": "a hydroxyl", "hydrogen": [{"nearest_O_Å": 1.004, "next_O_Å": 1.67, "between_those_O_Å": 2.65, "nearest_O's_metals": "Ga at 1.84 Å (4 O), In at 2.12 Å (5 O)", "Bader_charge_e": 0.64}], "from_the_chosen_site_Å": 1.56, "film's_change": {"furthest_move": "In by 1.65 Å", "move_over_0.5_Å": "1 In, 1 O and 1 Zn", "bonds_broken": "2 In–O", "bonds_made": "2 In–O and 1 Zn–O"}, "atoms_within_3.5_Å_xyz": "H 0.00 0.00 0.00; O 0.69 -0.26 0.69; O -1.37 0.48 -0.81; Ga 1.68 1.19 1.22; In -0.29 -1.51 2.09; Zn -0.70 2.35 -1.01; O 0.77 2.51 0.37; Zn -2.54 0.61 0.71; Ga -1.92 -0.70 -2.09; O -2.23 -1.08 1.66; O -1.00 -2.29 -1.77", "H's_wavenumbers_cm⁻¹": [2966, 1235, 926], "formation_energy_eV": {"r²SCAN": -0.89, "HSE06": -0.72, "DD-PBE0": -0.34, "HISS": -0.47, "HSE06, relaxed": -0.68}, "of_which_the_images'_correction_in_r²SCAN_eV": 0.08}, {"charge": "0", "searched_without": "any start from the hydroxyl beside trapped electrons, which with one electron may be a form too, and the lowest", "starting_structures": "2, of which 1 trapped their charge elsewhere in the film and 1 gave electrons to the conduction band", "no_form": "r²SCAN found none here, and the hybrids weren't tried."}, {"charge": "−1", "searched_as": "H⁻ on metal", "starting_structures": "45, of which 9 went to another place or bonding and 1 gave electrons to the conduction band", "hydrogen_is": "H on metal", "hydrogen": [{"nearest_O_Å": 2.552, "its_metals": "Ga at 1.63 Å (3 O), In at 2.13 Å (5 O)", "Bader_charge_e": -0.45}], "from_the_chosen_site_Å": 2.73, "film's_change": {"furthest_move": "Zn by 1.22 Å", "move_over_0.5_Å": "2 Zn, 2 Ga and 1 O", "bonds_broken": "1 In–O, 2 Ga–O and 2 Zn–O", "bonds_made": "1 Ga–O and 1 Zn–O"}, "atoms_within_3.5_Å_xyz": "H 0.00 0.00 0.00; Ga 1.38 0.83 -0.24; In 0.18 -1.46 -1.54; O 2.12 -0.52 -1.33; Zn -2.48 -0.06 -0.86; O -1.81 -1.92 -0.49; O 0.82 2.24 -1.27; O -1.24 0.04 -2.45; O 1.37 -1.44 1.91; O 2.35 1.27 1.24; O -2.59 1.45 0.28; O -1.10 0.38 2.78; Zn -0.36 -1.41 2.88; Zn -0.63 1.98 -2.57; O 0.92 -3.14 -0.50", "H's_wavenumbers_cm⁻¹": [1672, 897, 731], "formation_energy_eV": {"r²SCAN": 0.9, "HSE06": 0.77, "DD-PBE0": 0.35, "HISS": 0.32, "HSE06, relaxed": 0.75}, "of_which_the_images'_correction_in_r²SCAN_eV": 0.08, "a_lower_form_one_hop_away": {"hop": "from H on metal to a hydroxyl", "barrier_in_r²SCAN_eV": 0.86, "formation_energy_eV": {"r²SCAN": 0.28, "HSE06": 0.12, "DD-PBE0": -0.26, "HISS": -0.13, "HSE06, relaxed": 0.11}}, "to_add_for_a_free_energy_eV": {"for its H, against 0.05 bar of H₂": {"100 °C": 0.32}}}, {"charge": "−1", "searched_as": "a hydroxyl beside two trapped electrons", "starting_structures": "94, of which 31 gave electrons to the conduction band, 29 went to another place or bonding and 4 trapped their charge elsewhere in the film", "hydrogen_is": "a hydroxyl", "hydrogen": [{"nearest_O_Å": 0.969, "next_O_Å": 2.49, "between_those_O_Å": 3.37, "nearest_O's_metals": "Ga at 1.87 Å (4 O), Zn at 2.01 Å (4 O)", "Bader_charge_e": 0.58}], "trapped_electrons": {"of_the_highest_filled_level": "In with 4 O has 21% (and gains 0.65 e), Ga with 3 O has 16% (and gains 0.47 e)", "closest_of_those_metals": "In–Ga at 2.66 Å, against 3.32 in the perfect film"}, "from_the_chosen_site_Å": 3.16, "film's_change": {"furthest_move": "O by 1.33 Å", "move_over_0.5_Å": "2 O and 3 Zn", "bonds_broken": "1 In–O, 1 Ga–O and 3 Zn–O", "bonds_made": "1 Ga–O and 3 Zn–O"}, "atoms_within_3.5_Å_xyz": "H 0.00 0.00 0.00; O -0.96 -0.10 0.11; Ga -1.34 -0.51 1.89; Zn -1.54 -1.43 -1.29; O 1.99 0.37 -1.46; O 0.15 -1.32 2.55; O -1.10 1.27 -2.36; Zn 0.55 0.30 -2.85; Zn -0.70 2.63 -1.11; Ga 2.76 -1.17 -0.62; O -0.26 -1.50 -2.78; O -0.94 -3.17 -0.61; Ga 2.48 2.08 -0.96; O -1.42 1.06 2.87; O -0.78 3.23 0.74; In 1.02 -3.04 -1.36", "H's_wavenumbers_cm⁻¹": [3684, 943, 589], "trapped_electrons'_Kohn–Sham_level_eV": {"r²SCAN": -0.44, "HSE06": -1.06, "DD-PBE0": -1.91, "HISS": -1.59, "HSE06, relaxed": -1.1}, "formation_energy_eV": {"r²SCAN": 0.72, "HSE06": 0.53, "DD-PBE0": 0.14, "HISS": 0.27, "HSE06, relaxed": 0.49}, "of_which_the_images'_correction_in_r²SCAN_eV": 0.06, "relaxed_at_+1,_in_r²SCAN_at_the_lower_cutoff": {"over_the_form_given_at_+1_eV": 0.21, "film's_furthest_atom_from_its_first_place_Å": 0.75}}], "level_(+1/−1)_from_the_conduction_edge_eV": {"r²SCAN": 0.81, "HSE06": 0.62, "DD-PBE0": 0.24, "HISS": 0.37, "HSE06, relaxed": 0.58}, "that_level_with_each_form_at_−1_eV": {"searched as H⁻ on metal": {"r²SCAN": 0.9, "HSE06": 0.74, "DD-PBE0": 0.35, "HISS": 0.39, "HSE06, relaxed": 0.71}, "searched as a hydroxyl beside two trapped electrons": {"r²SCAN": 0.81, "HSE06": 0.62, "DD-PBE0": 0.24, "HISS": 0.37, "HSE06, relaxed": 0.58}}, "that_level_with_the_lower_forms_one_hop_away_eV": {"r²SCAN": 0.59, "HSE06": 0.42, "DD-PBE0": 0.04, "HISS": 0.17, "HSE06, relaxed": 0.39}, "stable_charge_at_the_conduction_edge,_before_any_hop": {"r²SCAN": "+1", "HSE06": "+1", "DD-PBE0": "+1", "HISS": "+1", "HSE06, relaxed": "+1"}, "those_methods_agree_on_it": true, "notes": ["In the first form at −1, the film doesn't go back once the defect is undone, but in r²SCAN stays 0.10 eV over where it began."], "note_on_the_runs": "A run of rough relaxations has up to four, with the time of all and the steps of the longest.", "run_times": ["rough r²SCAN relaxations of a search, in our DFT code, 33 runs (168 to 169 atoms): 67 to 752 s each on 8 vCPUs (AMD EPYC, Intel Xeon).", "relaxations with a learned potential, and not DFT, 2 runs (169 atoms): 7 to 11 s each on one shared H100.", "r²SCAN relaxation and single point, in our DFT code, 5 runs (168 to 169 atoms): 175 to 330 s each on 8 vCPUs (AMD EPYC, Intel Xeon).", "single points in HSE06, DD-PBE0, HISS, with the search for lower states, in our DFT code, 3 runs (168 to 169 atoms): 36 to 48 s each on one H200.", "HSE06 relaxation and single point, in our DFT code, 3 runs (168 to 169 atoms): 21 to 33 s each on one H200.", "r²SCAN force constants by finite differences, in our DFT code, 3 runs (169 atoms): 262 to 1,180 s each on 8 vCPUs (AMD EPYC, Intel Xeon).", "the molecule H₂ in each method, in our DFT code (2 atoms): 149 s on 8 vCPUs (AMD EPYC).", "rough r²SCAN relaxations of a search, in our DFT code, 27 runs (168 to 169 atoms): 142 to 2,416 s each on 4 vCPUs (AMD EPYC, Intel Xeon).", "single points in HSE06, DD-PBE0, HISS, with the search for lower states, in our DFT code (169 atoms): 52 s on one H100.", "HSE06 relaxation and single point, in our DFT code (169 atoms): 47 s on one H100.", "single points in r²SCAN, HSE06, DD-PBE0, HISS, with the search for lower states, in our DFT code (168 atoms): 124 s on one H200.", "single points in HSE06, with the search for lower states, in our DFT code (168 atoms): 36 s on one H200."]}